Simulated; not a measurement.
{"property": "migration barrier of a dopant or an impurity", "host": "BeO", "host_structure": "wurtzite", "guest": "S", "defect": "interstitial S", "charge": -2, "unpaired_electrons": 0, "choice_of_charge": "A rough first look in r²SCAN tried the charges +2, 0 and −2. This one was taken as the lowest of those over part of the gap. It needn't be the stable one at a given Fermi level.", "definition": "The highest point of the lowest path that was found on which the guest can travel without end in at least one direction, counted from the defect's lowest form (a form is a relaxed local minimum), at a fixed charge and spin. As for diffusion in equilibrium, the path needn't pass through that form, though a guest that starts there has to get out of it first. The guest may take a host atom's site while that atom stays beside it (within 3.3 Å for the lowest form, unless the path has a lower one, and about 4.6 Å on the way, or 0.3 Å more in the larger cell). It leaves out the energy to form the defect, and any trapping at others.", "method": "Plane-wave PAW DFT in our DFT code, on the host's r²SCAN lattice, with the supercell fixed and all atoms free. Forms were relaxed from many starts and joined by climbing-image elastic bands, in r²SCAN at 420 eV, in 144 sites with one mean-value k-point. The search then went on from its low forms and hops in 432 sites with the Γ point. In all it took 226 relaxations and 214 bands in r²SCAN. r²SCAN's barrier is from single points on the deciding structures, at 520 eV with one mean-value k-point. HSE06's adds to each of those the change from r²SCAN to HSE06 in the 144-site cell, where both relaxed the forms and the bands. HSE06 had no search of its own. The barrier has no spin polarisation. Single points at 420 eV, with the searches' k-points, then tested the lowest form and the highest saddle against r²SCAN's triplet and, if that lay under 2.5 eV above, against a start with opposite spins. Warnings about magnetism can come from those. A charged cell has a uniform background, and no correction, which would nearly cancel in a barrier. There is no zero-point, thermal, spin–orbit or added dispersion term.", "known_errors": "Against measured barriers of interstitials, r²SCAN missed 13 in covalent semiconductors, mostly silicon, by 0.11 eV on average (at worst 0.75 too low); 5 of H, Li and He in TiO₂, SnO₂ and In₂O₃ by 0.42 eV on average (at worst 1.15 too low); and 10 loosely measured ones, most in nitrides, by 0.43 eV on average (at worst 1.15 too low). HSE06 did about as well. None was of a halogen or in HfO₂, ZrO₂ or Al₂O₃, and a measured barrier can include trapping or be along a harder direction. The search can miss a lower form or path. A second one, with other random starts and twice the effort, moved 3 of 97 barriers by over 0.1 eV. VASP, on the same structures, came within 0.02 eV of 18 r²SCAN barriers of closed-shell defects in hosts with a gap, on average, and 0.11 at worst.", "migration_barrier_eV": {"r2SCAN": 3.67, "HSE06": 3.6}, "r2SCAN_barrier_is_for_travel": "in all three dimensions", "directions": {"about": "These are r²SCAN's as relaxed, and those by extent count from form A. Directions and planes are in the conventional cell, and stand for their equivalents, which together may span more dimensions than one path does. All but the lowest had a lighter search, and so are upper bounds.", "r2SCAN_barriers_by_extent_of_travel_eV": {"in all three dimensions": 3.67}, "if_it_never_rests_on_a_host_site": {"r2SCAN_barrier_eV": 0.45, "from_a_form_whose_r2SCAN_energy_is_eV": 3.22, "which_is": "S between the sites, with a displaced O atom 2.3 Å from it. Nearest to the guest are 4 Be at 1.87 to 1.93 Å and 1 O at 2.32 Å."}}, "path": {"about": "Structures and energies here are r²SCAN's as relaxed, before the final single points, and energies count from form A. A letter stands for all of a form's copies by symmetry, and a hop may be taken either way. Up to five of the lowest forms are listed, with those on the path. Other atoms than those named may lie well off their sites.", "forms": {"A": {"r2SCAN_energy_eV": 0.0, "is": "S on a site of O, with a displaced O atom 2.9 Å from it. Nearest to the guest are 4 Be at 1.93 to 1.96 Å."}, "B": {"r2SCAN_energy_eV": 0.35, "is": "S on a site of O, with a displaced O atom 3.2 Å from it. Nearest to the guest are 4 Be at 1.92 to 1.95 Å."}, "C": {"r2SCAN_energy_eV": 0.36, "is": "S on a site of O, with a displaced O atom 3.2 Å from it. Nearest to the guest are 5 Be at 1.95 to 2.18 Å."}, "D": {"r2SCAN_energy_eV": 0.39, "is": "S on a site of O, with a displaced O atom 3.0 Å from it. Nearest to the guest are 4 Be at 1.91 to 1.97 Å."}, "E": {"r2SCAN_energy_eV": 0.45, "is": "S on a site of O, with a displaced O atom 3.2 Å from it. Nearest to the guest are 4 Be at 1.92 to 1.96 Å."}, "F": {"r2SCAN_energy_eV": 0.5, "is": "S on a site of O, with a displaced O atom 4.7 Å from it. Nearest to the guest are 4 Be at 1.93 to 1.94 Å."}, "G": {"r2SCAN_energy_eV": 0.81, "is": "S on a site of O, with a displaced O atom 2.6 Å from it. Nearest to the guest are 4 Be at 1.91 to 1.95 Å."}, "H": {"r2SCAN_energy_eV": 0.97, "is": "S on a site of O, with a displaced O atom 2.4 Å from it. Nearest to the guest are 4 Be at 1.87 to 1.98 Å."}, "I": {"r2SCAN_energy_eV": 3.22, "is": "S between the sites, with a displaced O atom 2.3 Å from it. Nearest to the guest are 4 Be at 1.87 to 1.93 Å and 1 O at 2.32 Å."}, "J": {"r2SCAN_energy_eV": 3.55, "is": "S between the sites, with a displaced O atom 2.3 Å from it. Nearest to the guest are 3 Be at 1.85 to 1.89 Å, 2 Be at 2.22 Å and 1 O at 2.28 Å."}}, "hops": [{"hop": 1, "between": ["F", "A"], "largest_moves": "O by 1.9 Å, O by 1.8 Å and O by 1.2 Å", "r2SCAN_energies_along_it_eV": [0.5, 0.71, 0.98, 1.0, 0.98, 1.03, 1.24, 1.11, 0.66, 0.24, 0.0]}, {"hop": 2, "between": ["G", "F"], "largest_moves": "O by 0.6 Å", "r2SCAN_energies_along_it_eV": [0.81, 0.82, 0.77, 0.64, 0.5]}, {"hop": 3, "between": ["H", "G"], "largest_moves": "Be by 0.7 Å, O by 0.6 Å and O by 0.6 Å", "r2SCAN_energies_along_it_eV": [0.97, 1.07, 0.93, 0.89, 0.81]}, {"hop": 4, "between": ["I", "H"], "largest_moves": "O by 1.4 Å and S by 1.1 Å", "r2SCAN_energies_along_it_eV": [3.22, 3.36, 3.13, 2.86, 2.51, 1.77, 1.27, 0.97]}, {"hop": 5, "between": ["J", "I"], "largest_moves": "S by 1.4 Å and O by 1.1 Å", "r2SCAN_energies_along_it_eV": [3.55, 3.67, 3.6, 3.51, 3.32, 3.22], "is_the_highest": true}], "a_sequence_of_hops_that_repeats": [1, 2, 3, 4, 5, 5, 4, 3, 2, 1], "at_the_highest_saddle": "Nearest to the guest are 4 Be at 1.87 to 2.02 Å, 1 O at 2.23 Å and 1 Be at 2.28 Å."}, "r2SCAN_as_relaxed_by_sites_in_the_supercell_eV": {"144": 3.72, "432": 3.67, "144, for the larger cell's form and saddle": 3.72}, "structures": {"about": "The cells are the host's r²SCAN ones. The atoms are those within 4.5 Å of the guest, in Å from it, as r²SCAN relaxed them. The saddle needn't lie beside the lowest form.", "space_group": "P6_3mc (186)", "conventional_cell_ang": [[2.69, 0.0, 0.0], [-1.345, 2.33, 0.0], [0.0, 0.0, 4.37]], "supercell_ang": [[0.0, 13.979, 0.0], [-12.106, 6.99, 0.0], [0.0, 0.0, 17.479]], "lowest_form": ["S 0.00 0.00 0.00", "Be 1.60 -0.85 0.68", "Be 0.05 1.81 0.68", "Be -1.64 -1.00 0.39", "Be 0.13 0.09 -1.95", "Be 0.05 0.04 2.78", "O 1.49 -2.35 0.07", "O -1.30 2.48 0.07", "O 1.51 -0.73 -2.25", "O 0.12 1.69 -2.24", "O 2.83 0.03 0.06", "O 1.44 2.45 0.06", "O -2.82 0.20 0.22", "O -1.30 -0.69 2.42", "O 0.08 1.67 2.30", "O 1.48 -0.76 2.31", "O -2.19 -1.56 -0.94", "O -1.11 -0.60 -2.55", "O -1.23 -2.50 0.79", "Be -2.57 -0.11 -1.55", "Be 1.42 -2.26 -1.60", "Be -1.26 2.38 -1.60", "Be -2.64 1.66 0.66", "Be 0.16 -3.12 0.73", "Be 2.79 0.05 -1.61", "Be 1.43 2.40 -1.61", "Be -1.33 -2.15 -2.01", "Be 2.76 1.60 0.59", "Be -1.25 -2.31 2.44", "O 0.07 -3.02 -2.16", "O -2.59 1.60 -2.13", "Be -2.62 0.06 2.81", "O 2.78 1.61 -2.14", "O -2.62 1.66 2.31", "O 2.76 1.60 2.25", "Be -1.28 2.41 2.82", "Be 2.79 0.05 2.80", "Be 1.43 2.40 2.80", "O 0.25 -3.14 2.39", "Be 1.49 -2.30 2.86", "Be -4.05 -0.70 0.67", "Be -2.68 -3.12 0.72", "Be 1.47 -0.72 -3.87", "Be 0.10 1.65 -3.87", "Be 2.82 -3.10 0.60", "Be -1.29 3.99 0.60", "Be 4.16 -0.73 0.59", "Be 1.43 3.98 0.59", "Be -1.23 -0.67 -4.05", "Be -3.60 -2.14 -1.44", "O 0.10 0.06 4.46", "O 0.17 0.10 -4.47"], "highest_saddle": ["S 0.00 0.00 0.00", "Be 0.19 1.07 -1.51", "Be -1.08 0.71 1.35", "Be 1.46 0.48 1.25", "Be -0.98 -1.53 -0.88", "O 0.30 1.53 1.59", "Be 1.54 -1.35 -1.02", "O -1.14 -1.96 0.62", "O -1.25 0.52 -1.97", "O 1.69 -1.69 0.56", "O 1.68 0.26 -1.82", "Be 0.30 -2.26 1.14", "O 0.28 -2.21 -1.68", "O -2.49 1.16 0.62", "Be -2.42 1.10 -1.12", "O 2.87 1.06 0.59", "O -1.20 0.25 2.88", "O 0.25 2.68 -1.66", "Be 2.88 1.03 -1.10", "Be 0.25 2.98 1.38", "O 1.67 0.20 2.87", "Be 0.26 1.14 3.16", "O 0.26 -2.09 2.81", "Be -2.50 -2.22 1.16", "O -2.43 -2.07 -1.60", "Be -1.16 0.31 -3.44", "Be -1.11 -1.30 3.28", "O -1.12 3.48 0.62", "Be -1.10 3.40 -1.05", "Be 1.63 0.26 -3.37", "Be -2.47 2.69 1.14", "Be 0.27 -3.70 -1.06", "Be 2.99 -2.18 1.13", "O 1.60 3.49 0.61", "Be 0.24 -2.07 -3.28", "Be 1.58 3.40 -1.05", "O 0.30 -3.84 0.58", "Be 1.61 -1.32 3.31", "Be -3.76 0.28 1.13", "O 2.96 -2.09 -1.63", "O -2.47 2.68 -1.60", "O -3.78 -1.29 0.60", "O 0.27 1.09 -3.89", "Be 2.89 2.62 1.13", "Be -3.75 -1.27 -1.06", "O -3.79 0.29 -1.61", "O -1.10 -1.29 -3.85", "O 2.92 2.62 -1.61", "Be 0.24 2.64 -3.31", "O -2.49 -2.10 2.81", "Be -2.48 1.07 3.36", "O 0.23 3.07 3.06", "Be 4.21 0.26 1.12", "O 1.59 -1.30 -3.86"]}, "warnings_in_any_run_including_those_set_aside": {"cutoff_below_recommended": "The cutoff of 420 eV is below the recommended 500 eV.", "lost_moment": "An atom or the cell lost its initial magnetic moment.", "neb_end_point": "The last end point is at least 0.731 eV higher than another geometry on the same side of the energy maximum, so the barrier from this end point is underestimated.", "barrier_in_doubt": "The path is highest at an end point, so it has no barrier, to the accuracy of force_tolerance."}, "run_times": ["a first look at one charge, with several r²SCAN relaxations side by side, in our DFT code (145 atoms): 380 s on 16 vCPUs (AMD EPYC).", "a stretch of the search, which is many r²SCAN relaxations and elastic bands, in our DFT code, 9 runs (145 to 433 atoms): 1,380 to 6,619 s each on 16 vCPUs (AMD EPYC, Intel Xeon).", "r²SCAN single point, in our DFT code, 2 runs (145 atoms): 18 to 20 s each on 16 vCPUs (AMD EPYC).", "r²SCAN single point, at the higher cutoff and on the finer mesh, in our DFT code, 5 runs (433 atoms): 65 to 77 s each on 16 vCPUs (AMD EPYC).", "relaxations in r²SCAN and then in HSE06, in our DFT code (145 atoms): 88 s on 16 vCPUs (AMD EPYC).", "elastic bands in r²SCAN and then in HSE06, with their ends' relaxations, in our DFT code, 4 runs (145 atoms): 386 to 585 s each on 16 vCPUs (AMD EPYC).", "HSE06 single point, in our DFT code (145 atoms): 57 s on 16 vCPUs (AMD EPYC).", "r²SCAN single points that test a closed shell against spin-polarised states, in our DFT code, 3 runs (145 to 433 atoms): 52 to 186 s each on 16 vCPUs (AMD EPYC)."]}